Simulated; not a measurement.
{"material": "amorphous SiO₂/largely crystalline HfO₂ with an oxide layer of 75% Ge and 25% Ce", "family": "dipole layers between amorphous silica and largely crystalline hafnia", "design": {"dopant": "Ge", "codopant": "Ce", "share": 25}, "added_cations_1e14_per_cm2": {"Ce": 1.81, "Ge": 5.44}, "method": "Learned potentials made this structure. NEP89 quenched the two films, and PET-MAD relaxed them, and then, with every mass set to 25 u, melted the middle of the stack at 5000 K, held it at 3200 K for 4.5 ps, cooled it to 1400 K in 9 ps and then to 100 K, and relaxed it. r²SCAN at 500 eV (PAW, Γ point, dipole correction) then relaxed it for up to 12 steps, towards 0.12 eV/Å. Atoms tagged 0 stayed where the potentials put them, and those tagged 2 moved as one body. The undoped stacks' and crystalline oxides' values were calculated beforehand in the DFT code, with the same PAW files. A threshold shift is the vacuum step of a blank, which is the same stack with a layer of HfO₂, less this stack's.", "check_against_measurements": "This method missed its check: for six elements, differences between mean shifts were 0.32 V off, where 0.25 was allowed and predicting no change gives 0.44. That supports a large change's direction, and not its size. The other quantities are unchecked. No measured shift was compared for Ce. No measured shift was compared for Ge.", "limits": "There is no silicon channel, gate metal or fixed charge, and the layer was put at the interface by hand. The potentials have no explicit long-range electrostatics. PET-MAD's energies favour large dipoles more than r²SCAN's do, so it probably exaggerates differences between layers. The slab's free faces can set its gap. The melt's height is fixed by an assumed volume for each oxide, which the added thickness mostly repeats.", "note": "This is one small glass. Its step scatters from glass to glass by 0.6 to 1.2 V, depending on the layer, so only the mean of many is a prediction. A state's shares are as the DFT code divides it among the atoms, and another division would give other shares.", "zero_of_the_shifts": "The blank only adds HfO₂ to HfO₂, which should shift nothing, yet its vacuum step lies 0.26 ± 0.05 V from that of the stack with no layer, for an unknown cause. So the zero of these shifts is unsure by about that much, and those from the blank were mostly more negative than the measured ones.", "threshold_shift_of_all_cells_V": {"mean": -0.281, "standard_error": 0.07, "cells": 121, "mean_from_the_stack_with_no_layer": -0.006}, "r2SCAN": {"vacuum_step_hafnia_less_silica_eV": -1.877, "slab_gap_eV": 1.639, "highest_filled_state_shares": {"O": 0.95, "Si": 0.0, "Hf": 0.04, "Ge": 0.0, "Ce": 0.01}, "lowest_empty_state_shares": {"O": 0.05, "Si": 0.0, "Hf": 0.0, "Ge": 0.0, "Ce": 0.95}, "threshold_shift_V": 1.33, "largest_force_left_eV_per_angstrom": 0.101, "dopants": {"Ce": {"effective_coordination_number": 4.77, "oxygen_bond_angstrom": 2.214, "share_of_its_oxygens_on_Si": 0.3, "share_of_its_oxygens_on_Hf": 0.6}, "Ge": {"effective_coordination_number": 4.07, "oxygen_bond_angstrom": 1.759, "share_of_its_oxygens_on_Si": 0.1, "share_of_its_oxygens_on_Hf": 0.67}}, "Si_O_Si_bridges": 45, "oxygens_on_one_Si": 6, "O_O_bonds": 0}, "structure_from_the_learned_potentials": {"cell_angstrom": [10.5, 10.5, 29.0], "elements": "O O Si Si O O O O O Si O O O Si Si Si O O Si O Si O O Si O Si O Si O O O O O O O Si Si O Si O Si Si Si O O O Si Si O Si O O O O Si O O Si O O O O O O Si O O O O O Si O Hf O O O O Hf Hf Hf O O O O O Hf O Hf O Hf O O O O Hf Hf O O Hf O O O Hf Hf Hf O O O O Hf O O Hf O O Hf Hf O O O O O O O O Hf O Hf O O O O Hf O O O Hf Hf O Hf O O Hf O O O Ge O Ge Ge Ce O O O O O Ge O O O O O Ge Ge O O O Ce", "tags": "010111000101001111101011001110110110000000100001010000011011101101010011221212221111212121112222121211121222112221121122122111121112122122211212111111111111111111111111", "positions_angstrom": [[4.548, 9.423, 6.099], [9.854, 3.525, 9.116], [1.286, 8.733, 8.708], [0.713, 2.719, 9.464], [5.382, 3.476, 12.643], [3.846, 0.089, 10.1], [8.358, 1.677, 8.269], [8.595, 7.397, 7.562], [8.01, 4.345, 7.374], [4.093, 6.484, 10.045], [7.079, 8.586, 5.609], [0.562, 1.99, 10.868], [4.397, 6.359, 8.486], [4.321, 5.8, 6.989], [6.436, 9.297, 13.25], [4.12, 9.342, 11.142], [8.86, 8.34, 10.132], [8.698, 6.514, 12.105], [9.185, 5.295, 11.133], [0.946, 1.65, 8.251], [9.357, 7.257, 8.991], [2.76, 8.645, 8.02], [5.998, 1.36, 9.53], [4.304, 3.955, 11.566], [8.089, 6.135, 5.383], [7.242, 4.876, 6.03], [5.036, 5.147, 15.853], [4.361, 1.537, 9.542], [5.368, 9.676, 12.09], [6.336, 0.711, 5.127], [4.558, 7.974, 10.407], [1.809, 3.904, 9.618], [6.229, 2.314, 7.166], [2.038, 3.277, 16.105], [3.664, 5.761, 18.401], [0.662, 1.818, 6.64], [0.393, 9.435, 6.033], [3.767, 2.085, 8.101], [6.037, 2.273, 5.569], [2.039, 2.406, 6.064], [8.977, 3.139, 7.838], [6.831, 1.205, 8.167], [1.228, 9.342, 11.712], [0.237, 0.528, 5.734], [6.647, 10.227, 7.546], [4.456, 2.57, 5.428], [3.451, 2.866, 6.683], [8.978, 8.072, 11.758], [1.895, 8.942, 5.591], [1.794, 4.943, 10.888], [9.952, 2.892, 6.555], [6.951, 3.549, 5.057], [3.434, 4.455, 6.966], [9.718, 8.455, 5.44], [8.378, 7.651, 5.975], [4.06, 2.678, 10.604], [8.289, 4.008, 11.467], [3.227, 8.516, 6.446], [7.875, 8.933, 12.57], [0.286, 5.098, 11.415], [2.788, 9.006, 12.026], [3.613, 6.975, 6.119], [4.888, 5.278, 10.789], [2.508, 6.321, 10.387], [6.135, 9.835, 6.048], [8.949, 5.834, 9.62], [0.512, 7.299, 8.884], [0.053, 8.305, 12.134], [0.296, 9.447, 7.646], [5.799, 5.492, 6.423], [0.263, 1.618, 12.406], [1.23, 9.534, 10.093], [1.531, 0.189, 22.413], [5.366, 8.943, 21.934], [9.391, 7.366, 19.506], [0.162, 0.193, 23.886], [1.296, 7.117, 20.338], [9.368, 1.939, 23.513], [1.53, 7.189, 22.412], [9.368, 8.937, 23.516], [5.44, 7.826, 17.837], [5.875, 8.261, 14.351], [4.252, 10.39, 19.032], [7.6, 3.8, 16.671], [5.411, 7.192, 23.892], [8.868, 5.36, 15.773], [8.223, 0.189, 23.942], [5.112, 5.473, 19.877], [2.643, 1.939, 22.129], [7.603, 7.021, 18.33], [3.986, 7.429, 20.129], [6.553, 7.099, 20.289], [0.163, 7.192, 23.887], [8.222, 3.69, 23.94], [4.115, 8.938, 23.517], [6.779, 7.189, 22.418], [7.386, 8.992, 18.743], [0.115, 5.445, 21.929], [10.368, 5.545, 19.652], [7.891, 1.939, 22.13], [10.351, 6.612, 15.548], [9.266, 0.145, 20.124], [5.251, 7.179, 15.948], [1.53, 3.689, 22.412], [5.526, 8.88, 19.704], [8.222, 7.188, 23.943], [5.411, 0.191, 23.891], [7.892, 5.44, 22.129], [9.289, 3.848, 20.13], [5.231, 1.983, 19.79], [7.893, 8.938, 22.13], [5.411, 3.691, 23.892], [4.115, 5.439, 23.518], [5.792, 2.383, 15.136], [7.415, 0.195, 16.549], [4.116, 1.938, 23.519], [8.0, 0.374, 18.469], [6.443, 0.24, 20.298], [0.116, 8.944, 21.93], [5.365, 5.444, 21.935], [1.823, 8.424, 18.217], [0.162, 3.69, 23.885], [2.97, 3.69, 23.94], [1.28, 0.276, 20.242], [1.27, 3.576, 19.859], [10.46, 1.925, 19.903], [4.148, 2.157, 17.914], [6.78, 0.188, 22.419], [6.696, 1.966, 18.446], [9.072, 5.365, 17.984], [10.439, 1.238, 15.594], [2.971, 0.189, 23.941], [1.429, 7.406, 16.352], [0.115, 1.944, 21.927], [2.644, 8.94, 22.126], [1.935, 0.743, 17.437], [9.367, 5.439, 23.514], [6.779, 3.69, 22.418], [5.364, 1.944, 21.934], [7.858, 3.663, 18.689], [9.281, 2.063, 18.302], [2.97, 7.189, 23.939], [0.095, 9.136, 19.727], [2.643, 5.44, 22.128], [9.973, 3.877, 15.22], [9.177, 1.669, 12.732], [3.662, 0.514, 17.499], [6.519, 3.614, 20.336], [0.724, 2.74, 15.095], [0.584, 10.473, 16.557], [2.653, 3.82, 18.031], [7.429, 4.568, 14.308], [1.246, 5.892, 18.108], [7.409, 6.786, 16.33], [1.155, 9.189, 15.593], [3.258, 7.166, 15.787], [2.59, 7.066, 19.076], [4.05, 3.696, 19.898], [6.512, 5.289, 18.501], [9.987, 9.874, 17.816], [1.115, 2.564, 13.409], [6.617, 0.294, 13.931], [6.274, 4.013, 15.56], [6.12, 0.701, 15.575], [0.868, 0.144, 12.562], [4.557, 10.474, 16.087], [2.801, 4.376, 12.043], [7.372, 2.75, 12.86]]}, "structure_after_r2SCAN": {"cell_angstrom": [10.5, 10.5, 29.0], "elements": "O O Si Si O O O O O Si O O O Si Si Si O O Si O Si O O Si O Si O Si O O O O O O O Si Si O Si O Si Si Si O O O Si Si O Si O O O O Si O O Si O O O O O O Si O O O O O Si O Hf O O O O Hf Hf Hf O O O O O Hf O Hf O Hf O O O O Hf Hf O O Hf O O O Hf Hf Hf O O O O Hf O O Hf O O Hf Hf O O O O O O O O Hf O Hf O O O O Hf O O O Hf Hf O Hf O O Hf O O O Ge O Ge Ge Ce O O O O O Ge O O O O O Ge Ge O O O Ce", "tags": "010111000101001111101011001110110110000000100001010000011011101101010011221212221111212121112222121211121222112221121122122111121112122122211212111111111111111111111111", "positions_angstrom": [[4.548, 9.423, 6.099], [9.859, 3.529, 9.114], [1.286, 8.733, 8.708], [0.737, 2.753, 9.454], [5.512, 3.552, 12.633], [3.845, 0.205, 10.201], [8.358, 1.677, 8.269], [8.595, 7.397, 7.562], [8.01, 4.345, 7.374], [4.151, 6.573, 10.044], [7.079, 8.586, 5.609], [0.623, 2.061, 10.884], [4.397, 6.359, 8.486], [4.321, 5.8, 6.989], [6.537, 9.462, 13.28], [4.165, 9.422, 11.181], [8.878, 8.398, 10.114], [8.767, 6.62, 12.122], [9.28, 5.404, 11.158], [0.946, 1.65, 8.251], [9.361, 7.292, 8.987], [2.76, 8.645, 8.02], [6.007, 1.35, 9.526], [4.429, 4.058, 11.564], [8.089, 6.135, 5.383], [7.242, 4.876, 6.03], [5.3, 5.318, 16.2], [4.39, 1.607, 9.554], [5.407, 9.735, 12.157], [6.336, 0.711, 5.127], [4.595, 8.086, 10.373], [1.828, 3.95, 9.606], [6.229, 2.314, 7.166], [2.099, 3.839, 16.057], [4.111, 6.283, 18.421], [0.662, 1.818, 6.64], [0.393, 9.435, 6.033], [3.767, 2.085, 8.101], [6.037, 2.273, 5.569], [2.039, 2.406, 6.064], [8.977, 3.139, 7.838], [6.831, 1.205, 8.167], [1.283, 9.41, 11.703], [0.237, 0.528, 5.734], [6.647, 10.227, 7.546], [4.456, 2.57, 5.428], [3.451, 2.866, 6.683], [9.02, 8.177, 11.742], [1.895, 8.942, 5.591], [1.874, 4.993, 10.873], [9.952, 2.892, 6.555], [6.951, 3.549, 5.057], [3.434, 4.455, 6.966], [9.718, 8.455, 5.44], [8.378, 7.651, 5.975], [4.187, 2.832, 10.542], [8.402, 4.11, 11.501], [3.227, 8.516, 6.446], [7.951, 9.073, 12.567], [0.375, 5.192, 11.434], [2.83, 9.046, 12.043], [3.613, 6.975, 6.119], [4.983, 5.428, 10.848], [2.568, 6.385, 10.386], [6.135, 9.835, 6.048], [8.978, 5.877, 9.643], [0.512, 7.299, 8.884], [0.088, 8.399, 12.125], [0.296, 9.447, 7.646], [5.799, 5.492, 6.423], [0.404, 1.719, 12.445], [1.266, 9.557, 10.082], [1.992, 0.67, 22.413], [5.827, 9.424, 21.934], [9.858, 7.809, 19.472], [0.624, 0.674, 23.886], [1.753, 7.564, 20.336], [9.829, 2.419, 23.513], [1.992, 7.67, 22.412], [9.829, 9.418, 23.516], [5.863, 8.268, 17.858], [6.07, 8.455, 14.447], [4.647, 10.862, 19.089], [8.037, 4.175, 16.698], [5.872, 7.673, 23.892], [9.181, 5.742, 15.738], [8.684, 0.669, 23.941], [5.547, 5.953, 19.89], [3.104, 2.42, 22.129], [8.054, 7.483, 18.337], [4.426, 7.926, 20.156], [7.005, 7.576, 20.291], [0.625, 7.673, 23.886], [8.684, 4.17, 23.94], [4.576, 9.418, 23.517], [7.241, 7.67, 22.418], [7.826, 9.44, 18.771], [0.577, 5.926, 21.928], [10.846, 5.978, 19.613], [8.352, 2.42, 22.129], [10.699, 6.969, 15.647], [9.708, 0.615, 20.122], [5.572, 7.416, 16.085], [1.992, 4.17, 22.412], [5.968, 9.355, 19.724], [8.683, 7.669, 23.942], [5.872, 0.672, 23.89], [8.353, 5.921, 22.128], [9.755, 4.304, 20.163], [5.637, 2.462, 19.775], [8.355, 9.419, 22.13], [5.873, 4.172, 23.892], [4.576, 5.919, 23.518], [6.194, 2.655, 15.218], [7.725, 0.548, 16.586], [4.577, 2.419, 23.518], [8.394, 0.837, 18.481], [6.89, 0.722, 20.284], [0.578, 9.424, 21.929], [5.826, 5.925, 21.934], [2.255, 8.927, 18.216], [0.624, 4.171, 23.884], [3.432, 4.171, 23.94], [1.726, 0.739, 20.248], [1.72, 4.053, 19.676], [10.935, 2.396, 19.882], [4.499, 2.59, 17.892], [7.241, 0.669, 22.418], [7.088, 2.45, 18.437], [9.519, 5.77, 17.966], [10.632, 1.73, 15.715], [3.432, 0.67, 23.94], [1.774, 7.858, 16.37], [0.577, 2.425, 21.927], [3.105, 9.42, 22.126], [2.248, 1.252, 17.451], [9.828, 5.92, 23.514], [7.24, 4.17, 22.418], [5.826, 2.425, 21.934], [8.304, 4.119, 18.735], [9.68, 2.513, 18.342], [3.431, 7.67, 23.939], [0.513, 9.608, 19.728], [3.104, 5.92, 22.127], [10.097, 4.28, 14.756], [9.345, 1.845, 12.868], [3.96, 0.938, 17.573], [6.957, 4.077, 20.354], [0.873, 3.162, 14.984], [0.913, 10.953, 16.559], [3.133, 4.37, 17.836], [7.516, 4.961, 14.365], [1.704, 6.383, 18.079], [7.75, 7.13, 16.341], [1.502, 9.659, 15.612], [3.586, 7.459, 15.871], [3.038, 7.579, 19.077], [4.498, 4.189, 19.822], [6.972, 5.754, 18.542], [10.355, 10.301, 17.822], [1.37, 2.61, 13.408], [6.73, 0.466, 13.952], [6.593, 4.292, 15.717], [6.389, 0.936, 15.615], [0.943, 0.216, 12.554], [4.816, 10.818, 16.172], [2.9, 4.439, 12.02], [7.566, 3.018, 13.019]]}, "run_times": ["melt and quench of 2 cells with the learned potential PET-MAD, 64 runs (168 atoms): 2,099 to 6,248 s each on 4 vCPUs (AMD EPYC, Intel Xeon).", "r²SCAN relaxation, 127 runs (168 atoms): 336 to 10,335 s each on 16 vCPUs (AMD EPYC, Intel Xeon).", "HSE06 single point, 4 runs (168 atoms): 605 to 1,280 s each on 16 vCPUs (AMD EPYC, Intel Xeon)."]}